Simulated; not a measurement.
{"formula": "K2Na2TeS", "space_group": "P4mm", "property": "effective masses", "method": {"name": "r²SCAN+rVV10 without spin–orbit coupling or phonons, as the bare bands' conductivity masses, averaged over each edge's carriers at 300 K", "program": "The DFT code and BoltzTraP2 26.3.1", "known_error": "In our tests against HSE06 with spin–orbit coupling, r²SCAN's mean masses were 8% off for the electrons of 12 semiconductors and 13% off for the holes of nine, which were mostly too light."}, "notes": ["A carrier's mass is the harmonic mean over directions.", "The distance to the next band is the least at one k-point, among the states within 0.1 eV of the edge.", "Spin–orbit coupling on its heavy atoms can change the masses markedly.", "Spin–orbit coupling splits a degenerate valence top, and can make the holes' density-of-states mass lighter.", "Values are capped at 50 mₑ. A heavier mass is only rough, and the interpolation's noise can make it far too light.", "The remaining notes are on the crystal's structure and ground state.", "The gap in r²SCAN+rVV10 is typically 20 to 30% too narrow, by our tests.", "With spin–orbit coupling a gap in r²SCAN+rVV10 is usually too narrow, so it needn't be nearer the real one than the gap without."], "values": {"electron_mass_mₑ": 0.3, "electron_masses_by_direction_mₑ": {"in the ab plane": 0.31, "along c": 0.26}, "electron_density_of_states_mass_mₑ": 0.29, "effective_density_of_conduction_states_at_300_K_per_cm3": 3.9e+18, "conduction_bottom_at": "Γ", "distance_to_the_next_conduction_band_eV": 1.43, "hole_mass_mₑ": 1.3, "hole_masses_by_direction_mₑ": {"in the ab plane": 0.88, "along c": "over 50"}, "hole_density_of_states_mass_mₑ": 10, "effective_density_of_valence_states_at_300_K_per_cm3": 8.2e+20, "valence_top_at": "Γ", "distance_to_the_next_valence_band_eV": 0.0}, "structure": {"cell": {"a": 4.772, "c": 7.825}, "sites": [["K", "1a", 0, 0, 0], ["K", "1b", 0.5, 0.5, 0.2908], ["Na", "2c", 0.5, 0, 0.681], ["Te", "1a", 0, 0, 0.4362], ["S", "1b", 0.5, 0.5, 0.8785]], "relaxed_in": "r²SCAN+rVV10", "starting_structure": "a calculated one from the Open Quantum Materials Database"}, "ground_state": {"method": "r²SCAN+rVV10", "program": "dft", "energy_above_hull_meV_per_atom": 36, "magnetic_order": "none"}, "notes_on_the_results": {"notes": ["Holes, whose edge lies at Γ: 0.88 mₑ in the ab plane and over 780 along c, with a harmonic mean of 1.32. Their density-of-states mass, with all bands and valleys, is 10.2 mₑ. Two bands meet at the edge, to within 5 meV."]}, "run_times": {"this_property": ["r²SCAN+rVV10 single point with band energies, 2 runs (6 atoms, 75 k-points): 8 s (bands at 1 k-point) and 9 s (bands at 40 k-points) on 4 vCPUs (Intel Xeon).", "r²SCAN+rVV10 single point with band energies, 5 runs (6 atoms, 75 k-points): from 5 s (bands at 252 k-points) to 18 s (bands at 320 k-points) on 16 vCPUs, summing to 48 s.", "BoltzTraP2, band interpolation and Boltzmann transport (6 atoms, 4 bands, 670 irreducible k-points): 15 s on 4 vCPUs (AMD EPYC).", "Together these used 15 vCPU-minutes."]}}